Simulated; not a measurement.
{"formula": "Ba3Zn3(TeO6)(PO4)2", "space_group": "P321", "property": "infrared spectrum", "method": {"name": "r²SCAN, from the harmonic vibrations at Γ and the Born charges", "program": "dft", "known_error": "In our tests of r²SCAN on 200 measured infrared and Raman lines of 41 crystals, half of the frequencies were within 1.6% and nine in ten within 7%, soft ones worst, but no intensity was compared with a measurement."}, "notes": ["By symmetry, the optical modes are 10A1, seen in Raman spectra alone; 12A2, seen in infrared spectra alone; and 22E, seen in both Raman and infrared spectra.", "Only a few kinds of bond are examined in naming a mode's motion, so it may also stretch others.", "The lines are at their harmonic, transverse frequencies. Stability away from Γ wasn't calculated. Intensities are areas, averaged over directions and for a mole of the formula as it's written. A relative one has the largest as 100, and is null where symmetry forbids the line. Brackets give the direction of the field that is absorbed. Only the main shares of the kinetic energy are given.", "The values leave out spin–orbit coupling.", "The remaining notes are on the crystal's structure and ground state.", "The gap in r²SCAN is typically 20 to 30% too narrow, by our tests."], "values": {"infrared_active_lines": 34, "strongest_line_cm-1": 992, "its_intensity_km_per_mol": 2397, "total_intensity_km_per_mol": 13633, "highest_polar_longitudinal_frequency_cm-1": 1099, "lines": [{"frequency_cm-1": 63, "symmetry": "A2 (∥ c)", "relative_intensity": 8, "raman_active": false, "kinetic_energy": "O 55%, Ba 29%"}, {"frequency_cm-1": 81, "symmetry": "E (⊥ c)", "relative_intensity": 2, "raman_active": true, "kinetic_energy": "Ba 65%, O 19%"}, {"frequency_cm-1": 82, "symmetry": "A2 (∥ c)", "relative_intensity": 0, "raman_active": false, "kinetic_energy": "O 64%, Zn 23%"}, {"frequency_cm-1": 88, "symmetry": "E (⊥ c)", "relative_intensity": 0, "raman_active": true, "kinetic_energy": "Ba 75%, Zn 17%"}, {"frequency_cm-1": 92, "symmetry": "A1", "relative_intensity": null, "raman_active": true, "kinetic_energy": "Ba 89%"}, {"frequency_cm-1": 98, "symmetry": "E (⊥ c)", "relative_intensity": 1, "raman_active": true, "kinetic_energy": "Zn 38%, Ba 33%, O 22%"}, {"frequency_cm-1": 114, "symmetry": "A2 (∥ c)", "relative_intensity": 0, "raman_active": false, "kinetic_energy": "Ba 66%, Zn 23%"}, {"frequency_cm-1": 114, "symmetry": "E (⊥ c)", "relative_intensity": 0, "raman_active": true, "kinetic_energy": "Zn 47%, Ba 24%, O 18%"}, {"frequency_cm-1": 127, "symmetry": "E (⊥ c)", "relative_intensity": 27, "raman_active": true, "kinetic_energy": "Ba 38%, O 30%, Te 21%"}, {"frequency_cm-1": 136, "symmetry": "A2 (∥ c)", "relative_intensity": 2, "raman_active": false, "kinetic_energy": "O 42%, Zn 34%, Ba 19%"}, {"frequency_cm-1": 152, "symmetry": "A1", "relative_intensity": null, "raman_active": true, "kinetic_energy": "O 87%", "motion": "turns PO₄ groups"}, {"frequency_cm-1": 166, "symmetry": "E (⊥ c)", "relative_intensity": 26, "raman_active": true, "kinetic_energy": "O 47%, Zn 39%"}, {"frequency_cm-1": 169, "symmetry": "A1", "relative_intensity": null, "raman_active": true, "kinetic_energy": "Zn 49%, O 31%"}, {"frequency_cm-1": 171, "symmetry": "E (⊥ c)", "relative_intensity": 4, "raman_active": true, "kinetic_energy": "O 60%, P 15%"}, {"frequency_cm-1": 176, "symmetry": "A2 (∥ c)", "relative_intensity": 4, "raman_active": false, "kinetic_energy": "Zn 47%, Ba 27%, O 18%"}, {"frequency_cm-1": 186, "symmetry": "E (⊥ c)", "relative_intensity": 0, "raman_active": true, "kinetic_energy": "O 69%"}, {"frequency_cm-1": 195, "symmetry": "A1", "relative_intensity": null, "raman_active": true, "kinetic_energy": "O 53%, Zn 34%"}, {"frequency_cm-1": 200, "symmetry": "A2 (∥ c)", "relative_intensity": 14, "raman_active": false, "kinetic_energy": "O 63%, Ba 18%"}, {"frequency_cm-1": 238, "symmetry": "E (⊥ c)", "relative_intensity": 7, "raman_active": true, "kinetic_energy": "O 48%, Zn 43%"}, {"frequency_cm-1": 243, "symmetry": "E (⊥ c)", "relative_intensity": 18, "raman_active": true, "kinetic_energy": "O 69%, Zn 25%"}, {"frequency_cm-1": 262, "symmetry": "E (⊥ c)", "relative_intensity": 0, "raman_active": true, "kinetic_energy": "O 87%", "motion": "turns PO₄ groups"}, {"frequency_cm-1": 277, "symmetry": "A1", "relative_intensity": null, "raman_active": true, "kinetic_energy": "O 94%"}, {"frequency_cm-1": 333, "symmetry": "A2 (∥ c)", "relative_intensity": 3, "raman_active": false, "kinetic_energy": "Te 50%, Zn 30%, O 19%"}, {"frequency_cm-1": 342, "symmetry": "E (⊥ c)", "relative_intensity": 7, "raman_active": true, "kinetic_energy": "O 76%, Te 20%"}, {"frequency_cm-1": 424, "symmetry": "E (⊥ c)", "relative_intensity": 0, "raman_active": true, "kinetic_energy": "O 98%", "motion": "bends PO₄ groups"}, {"frequency_cm-1": 425, "symmetry": "E (⊥ c)", "relative_intensity": 7, "raman_active": true, "kinetic_energy": "O 99%", "motion": "bends PO₄ groups"}, {"frequency_cm-1": 464, "symmetry": "E (⊥ c)", "relative_intensity": 0, "raman_active": true, "kinetic_energy": "O 97%"}, {"frequency_cm-1": 503, "symmetry": "A2 (∥ c)", "relative_intensity": 18, "raman_active": false, "kinetic_energy": "O 86%", "motion": "stretches Zn–O"}, {"frequency_cm-1": 527, "symmetry": "E (⊥ c)", "relative_intensity": 63, "raman_active": true, "kinetic_energy": "O 78%"}, {"frequency_cm-1": 541, "symmetry": "A1", "relative_intensity": null, "raman_active": true, "kinetic_energy": "O 99%"}, {"frequency_cm-1": 549, "symmetry": "E (⊥ c)", "relative_intensity": 13, "raman_active": true, "kinetic_energy": "O 72%, P 27%", "motion": "bends PO₄ groups"}, {"frequency_cm-1": 577, "symmetry": "E (⊥ c)", "relative_intensity": 6, "raman_active": true, "kinetic_energy": "O 80%", "motion": "bends PO₄ groups"}, {"frequency_cm-1": 587, "symmetry": "A2 (∥ c)", "relative_intensity": 31, "raman_active": false, "kinetic_energy": "O 76%, P 22%", "motion": "bends PO₄ groups"}, {"frequency_cm-1": 595, "symmetry": "A1", "relative_intensity": null, "raman_active": true, "kinetic_energy": "O 77%, P 23%", "motion": "bends PO₄ groups"}, {"frequency_cm-1": 628, "symmetry": "E (⊥ c)", "relative_intensity": 33, "raman_active": true, "kinetic_energy": "O 94%", "motion": "stretches Te–O and Zn–O"}, {"frequency_cm-1": 640, "symmetry": "A2 (∥ c)", "relative_intensity": 40, "raman_active": false, "kinetic_energy": "O 88%", "motion": "stretches Te–O"}, {"frequency_cm-1": 690, "symmetry": "E (⊥ c)", "relative_intensity": 13, "raman_active": true, "kinetic_energy": "O 93%", "motion": "stretches Zn–O and Te–O"}, {"frequency_cm-1": 717, "symmetry": "A1", "relative_intensity": null, "raman_active": true, "kinetic_energy": "O 99%", "motion": "stretches Te–O and Zn–O"}, {"frequency_cm-1": 947, "symmetry": "A2 (∥ c)", "relative_intensity": 0, "raman_active": false, "kinetic_energy": "O 100%", "motion": "stretches P–O symmetrically"}, {"frequency_cm-1": 950, "symmetry": "A1", "relative_intensity": null, "raman_active": true, "kinetic_energy": "O 100%", "motion": "stretches P–O symmetrically"}, {"frequency_cm-1": 992, "symmetry": "E (⊥ c)", "relative_intensity": 100, "raman_active": true, "kinetic_energy": "O 58%, P 42%", "motion": "stretches P–O antisymmetrically"}, {"frequency_cm-1": 1029, "symmetry": "E (⊥ c)", "relative_intensity": 49, "raman_active": true, "kinetic_energy": "O 59%, P 41%", "motion": "stretches P–O antisymmetrically"}, {"frequency_cm-1": 1054, "symmetry": "A2 (∥ c)", "relative_intensity": 71, "raman_active": false, "kinetic_energy": "O 56%, P 44%", "motion": "stretches P–O antisymmetrically"}, {"frequency_cm-1": 1064, "symmetry": "A1", "relative_intensity": null, "raman_active": true, "kinetic_energy": "O 56%, P 44%", "motion": "stretches P–O antisymmetrically"}]}, "structure": {"cell": {"a": 8.486, "c": 5.294}, "sites": [["Ba", "3e", 0.438, 0, 0], ["Zn", "3f", 0.7657, 0, 0.5], ["P", "2d", "1/3", "2/3", 0.535], ["Te", "1a", 0, 0, 0], ["O", "2d", "1/3", "2/3", 0.2463], ["O", "6g", 0.0982, 0.2164, 0.207], ["O", "6g", 0.1879, 0.7069, 0.645]], "relaxed_in": "r²SCAN", "starting_structure": "a measured one from the Crystallography Open Database"}, "ground_state": {"method": "r²SCAN", "program": "dft", "energy_above_hull_meV_per_atom": 0, "magnetic_order": "none"}, "notes_on_the_results": {"notes": ["The Born charges, as means over directions and each element's atoms, are 2.72 for Ba, 2.17 for Zn, 3.46 for P, 4.68 for Te and −1.88 for O. A line's dipole needn't follow from the mean Born charges, since their principal values run from −2.76 to −1.31 for O."]}, "run_times": {"this_property": ["r²SCAN DFPT Γ-point phonons, permittivity and Born charges with their ground state (23 atoms, 36 k-points, further k-points of its own for the field's response): 63 s on 16 vCPUs (AMD EPYC)."]}}